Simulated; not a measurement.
{"formula": "FeGa3", "space_group": "P4_2/mnm", "property": "relaxed structure and ground state", "method": {"name": "r²SCAN+D3", "program": "dft", "in_general": "The crystal is relaxed with density functional theory in a plane-wave PAW code, using r²SCAN+D3, with spin. That is r²SCAN, a meta-GGA functional, with the D3(BJ) correction for dispersion forces. DFT starts from a learned potential's guess (PET-MAD or PET-OMat) where that lies near the starting structure, and from the starting structure too where the guess goes far. A few collinear magnetic orders are tried wherever a moment survives, and the relaxation keeps the starting symmetry unless such an order lowers it. All this is at 0 K, for perfectly ordered crystals, without zero-point energy, spin–orbit coupling or a Hubbard U. D3 adds an attraction between pairs of atoms, whose strength goes by their elements and their numbers of neighbours. It is used with Becke–Johnson damping and without its three-body term. D4 has one, but its pair terms differ too, since they depend on charges and have other fitted numbers. In the binding between layers, chains or molecules, that difference outweighed the triples in about half of 38 crystals that we compared. For some elements the pairs' strength can change abruptly with the number of neighbours, which put steps of up to 75 meV per atom in the energies of their measured crystals as we scaled the cells. Such steps turned up with Cr, Mn, Fe, Co, Ni, Ge, Mo, Tc, Ru, Pd, In, Sn, W, Re, Tl and Pb, though seldom with some of them.", "caveats": ["r²SCAN puts the magnetic metals Cr, Fe and Co too low in energy beside many of their compounds, so one that has been made can seem unstable, most of all where that element is among its competing phases. In our tests, the formation energies of CoSb, Co₂P, Zr₂Co, HfCo₂, FeGe, FeSi and Cr₃Si lay about 0.1 to 0.2 eV per atom above measured ones, but those of Pt's alloys with Cr or Fe (CrPt₃, FePt, FePt₃ and Fe₃Pt) lay about as far below."]}, "notes": ["r²SCAN puts the magnetic metals Cr, Fe and Co too low in energy beside many of their compounds, so one that has been made can seem unstable, most of all where that element is among its competing phases. In our tests, the formation energies of CoSb, Co₂P, Zr₂Co, HfCo₂, FeGe, FeSi and Cr₃Si lay about 0.1 to 0.2 eV per atom above measured ones, but those of Pt's alloys with Cr or Fe (CrPt₃, FePt, FePt₃ and Fe₃Pt) lay about as far below.", "The dispersion term of r²SCAN+D3 can change abruptly with an atom's number of neighbours. As we scaled measured crystals' cells, this put steps of up to 43 meV per atom in the energies of some with Fe. We didn't check this crystal or its elements' references for such a step. One could make its cell and energy wrong."], "structure": {"cell": {"a": 6.161, "c": 6.454}, "sites": [["Fe", "4f", 0.1567, 0.1567, 0], ["Ga", "4c", 0, 0.5, 0], ["Ga", "8j", 0.3447, 0.3447, 0.2633]], "relaxed_in": "r²SCAN+D3", "starting_structure": "a measured one from the Crystallography Open Database", "before_relaxation": {"space_group": "P4_2/mnm", "cell": {"a": 6.263, "c": 6.555}, "sites": [["Fe", "4f", 0.1563, 0.1563, 0], ["Ga", "4c", 0, 0.5, 0], ["Ga", "8j", 0.3444, 0.3444, 0.262]]}}, "values": {"volume_Å3_per_atom": 15.31, "density_g_per_cm3": 7.19, "formation_energy_eV_per_atom": -0.117, "band_gap_eV": 0.59, "least_direct_gap_eV": 0.88, "magnetic_order": "none"}, "measured": ["Measured at an unlisted temperature: a = 6.263 Å and c = 6.555 Å (Häussermann et al., Journal of Solid State Chemistry 165, 94, 2002; COD 1534868). The relaxed volume is 4.7% smaller. In the measured cell, the relaxed fractional coordinates put every atom within 0.01 Å of its measured place."], "notes_on_the_results": {"notes": ["Relaxed FeGa₃: space group P4_2/mnm, 16 atoms in the primitive cell, 15.31 Å³ per atom, 7.19 g/cm³", "Neighbours: Fe has 8 Ga (2 at 2.32, 2 at 2.36 and 4 at 2.46 Å) and 1 Fe at 2.73 Å. Ga1 has 2 Fe at 2.32 Å (180° apart) and 8 Ga (4 at 2.79 and 4 at 2.88 Å). Ga2 has 3 Fe (1 at 2.36 and 2 at 2.46 Å) and 5 Ga (1 at 2.71, 2 at 2.79 and 2 at 2.88 Å).", "Formation energy: −0.117 eV per atom, from ferromagnetic bcc Fe (space group Im-3m) and α-Ga (space group Cmce).", "Magnetism: no moments survive from a start with parallel spins.", "Band gap (r²SCAN+D3): 0.59 eV, indirect, from A to a point near k = (0, 0, 0.39). The least direct gap is 0.88 eV, at a point near k = (0, 0, 0.39). Here k is in the reciprocal axes of the conventional cell."]}, "run_times": {"this_calculation": ["r²SCAN+D3 single point, 3 runs (16 atoms): from 29 s (150 k-points) to 5.3 min (36 k-points, spin-polarised) on 4 vCPUs (AMD EPYC), summing to 6.4 min.", "r²SCAN+D3 relaxation (16 atoms, 5×5×5 k-mesh, 5 steps): 15 s on 16 vCPUs (AMD EPYC).", "r²SCAN+D3 single point with band energies (16 atoms, 5×5×5 k-mesh, bands at 59 k-points): 13 s on 16 vCPUs (AMD EPYC).", "r²SCAN+D3 single point with band energies, 2 runs (16 atoms, 5×5×5 k-mesh): 12 s (bands at 10 k-points) and 26 s (bands at 6 k-points) on 4 vCPUs (AMD EPYC).", "s-dftd3, D3 dispersion energies at several volumes (16 atoms): 1 s on 4 vCPUs (AMD EPYC).", "Together these used 36 vCPU-minutes."]}}